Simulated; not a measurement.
{"formula": "BaDy2S4", "space_group": "Pnma", "property": "orbital make-up of the electronic states", "method": {"name": "r²SCAN+rVV10, with Löwdin's projections of the states", "program": "our DFT code", "known_error": "In our tests on 61 crystals, our DFT code and VASP agreed within 0.05 eV on a centre and 1 point on a share nine times in ten, but another choice of orbitals often changes a share by 10 to 60% of itself, and typically moves a centre by 0.1 eV, or by 0.3 for an early metal's d and 0.7 for a metal's p."}, "notes": ["Our DFT code projects the states on free atoms' orbitals, made orthogonal by Löwdin's method, and our own script averages over energy, so counts and shares are approximate.", "A shell's centre is the mean energy of the middle 80% of its filled states, over all its element's atoms, and its marks are the means around their 10% and 90% points. Its count includes its share of the bonds, so a formally empty shell has one too.", "Energies are from the valence-band top, and states are counted down to −17 eV. A shell may have gaps between its marks, so its centre is a mean and needn't be a level. Weight in a distant band can pull a mark far out, and the centre too.", "The shares of the highest filled and the lowest empty state are means over any states that are degenerate with them. Those within 0.3 eV can differ, since a flatter band nearby can outweigh that state.", "The rest of the states lies in shells that aren't named, such as most elements' outer s, or in no orbital, as between the atoms. Most metals' empty p shells aren't projected on, so their neighbours' counts and shares take in part of that weight.", "The empty d shell of Ba is projected on for the shares, and not for the counts.", "The d shells of Ba and Dy are wide enough to take in part of the neighbours' states, so their weight in the filled states can be too high.", "These states are calculated without spin–orbit coupling, which would split Ba 5p.", "The remaining notes are on the crystal's structure and ground state.", "Dy is calculated as trivalent, with its 4f electrons held in the core, so their moment and levels are left out. Its PAW file is pslibrary's, regenerated with an added f projector that was set by agreement with VASP.", "The gap in r²SCAN+rVV10 is usually too narrow, but the 4f levels that are left out, above all Pr's and Tb's, can really lie inside a wide gap, and make the real one narrower still."], "structure": {"cell": {"a": 12.199, "b": 4.023, "c": 14.468}, "sites": [["Ba", "4c", 0.2427, 0.25, 0.1618], ["Dy", "4c", 0.0683, 0.25, 0.3919], ["Dy", "4c", 0.0784, 0.25, 0.8983], ["S", "4c", 0.0813, 0.25, 0.5776], ["S", "4c", 0.2922, 0.25, 0.8362], ["S", "4c", 0.3748, 0.25, 0.5231], ["S", "4c", 0.4783, 0.25, 0.2828]], "relaxed_in": "r²SCAN+rVV10", "starting_structure": "a calculated one from the Materials Project"}, "values": {"filled_shells": {"Ba 5p": {"electrons_per_atom": 6.0, "centre_eV": -11.93, "lower_mark_eV": -12.7, "upper_mark_eV": -10.9}, "Dy 5d": {"electrons_per_atom": 1.8, "centre_eV": null, "lower_mark_eV": null, "upper_mark_eV": -1.1}, "S 3p": {"electrons_per_atom": 4.9, "centre_eV": -1.72, "lower_mark_eV": -3.0, "upper_mark_eV": -0.6}}, "shares_within_0.3_eV_of_the_valence_band_top_percent": {"S 3p": 94, "Dy 5d": 3, "Ba 5d": 1, "the rest": 2}, "shares_within_0.3_eV_of_the_conduction_band_bottom_percent": {"Dy 5d": 52, "Ba 5d": 35, "S 3p": 5, "the rest": 8}, "shares_of_the_highest_filled_state_percent": {"S 3p": 96, "Dy 5d": 2, "the rest": 2}, "shares_of_the_lowest_empty_state_percent": {"Dy 5d": 52, "Ba 5d": 36, "S 3p": 3, "the rest": 9}}, "ground_state": {"method": "r²SCAN+rVV10", "program": "our DFT code", "energy_above_hull_meV_per_atom": 0, "magnetic_order_without_4f_moments": "none"}, "notes_on_the_results": {"notes": ["Part of Dy 5d lies far down, among the s bands, which pull its lower mark down to −11.4 eV, and can pull its centre too, which comes out at −3.24 eV, so neither is given as a value.", "The highest energy at which Ba 5p holds most of the states is −11.61 eV, with no empty range between that and the next filled states."]}, "run_times": {"this_property": ["Our DFT code, r²SCAN+rVV10 single point with density of states, 2 runs (28 atoms, 54 k-points, 280-point k-mesh for the density of states): 89 s to 2.0 min each on 16 vCPUs (AMD EPYC).", "Of these, the runs added for the analysis of the shells (methods run: r²SCAN+rVV10) used 33 vCPU-minutes.", "Of these, the runs added for the analysis of the band edges (methods run: r²SCAN+rVV10) used 24 vCPU-minutes.", "A calculation may also rest on runs that weren't added for it."]}}